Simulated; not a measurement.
{"formula": "GaSb", "space_group": "F-43m", "property": "the elastic constants, and the bulk, shear and Young's moduli, in a hybrid", "method": {"name": "small strains in a hybrid, starting from the crystal as relaxed in B3LYP", "program": "dft", "run_in": "B3LYP", "as_run": ["The DFT code strained the relaxed crystal in B3LYP. Its stresses are corrected for a coarse k-mesh by runs of r²SCAN. r²SCAN has next to no gap there, so that correction is rough. With unscreened exchange a metal's shear constants may be further off."], "in_general": "The crystal is strained slightly along each independent direction, in the hybrid that relaxed it and its own magnetic order. Each cell's atoms are relaxed on a coarse k-mesh, and r²SCAN's change of stress on a fine one corrects for that, except in a magnetic or correlated insulator, or where a strain nearly closes r²SCAN's gap. The moduli are Hill's means at 0 K. The DFT code relaxes the crystal and each strained cell's atoms, and gives the stresses. Our own scripts combine them and fit the constants."}, "caution": "Some of these results are doubtful; see the notes after them.", "structure": {"cell": {"a": 6.243}, "sites": [["Ga", "4a", 0, 0, 0], ["Sb", "4c", 0.25, 0.25, 0.25]], "relaxed_in": "B3LYP", "starting_structure": "a calculated one from the Materials Project"}, "values": {"bulk_modulus_in_GPa": 44, "shear_modulus_in_GPa": 33, "Young's_modulus_in_GPa": 80}, "notes_on_the_results": {"notes": ["The DFT code strained the relaxed crystal in B3LYP. Its stresses are corrected for a coarse k-mesh by runs of r²SCAN. r²SCAN has next to no gap there, so that correction is rough. With unscreened exchange a metal's shear constants may be further off.", "Elastic constants in GPa (atoms relaxed under strains of about 2%): C₁₁ = 76.5, C₁₂ = 28.3, C₄₄ = 41.0.", "A polycrystal, by Hill's mean: bulk modulus 44.4 GPa, shear modulus 33.1 GPa, Young's modulus 79.6 GPa, Poisson's ratio 0.20.", "With 1,000 k-points on the coarse mesh in place of 729, the bulk and shear moduli are 44.5 and 33.1 GPa, and single strains' stiffnesses move by up to 1%.", "Held at the hybrid's lattice and not its own, and with its atoms relaxed, r²SCAN gives a bulk modulus of 40.8 GPa and a shear modulus of 32.3 GPa."], "on_the_method": {"caveats": ["With 1,000 k-points on the coarse mesh in place of 729, the bulk and shear moduli are 44.5 and 33.1 GPa, and single strains' stiffnesses move by up to 1%."]}}, "run_times": {"this_calculation": ["r²SCAN relaxation in a fixed cell for the elastic constants (2 atoms, 19×19×19 k-mesh, 1 step): 13 s on 4 vCPUs (AMD EPYC).", "r²SCAN relaxation in a fixed cell for the elastic constants, 2 runs (2 atoms, 19×19×19 k-mesh, 3 steps): 59 to 69 s each on 16 vCPUs (AMD EPYC).", "B3LYP relaxation in a fixed cell for the elastic constants, 2 runs (2 atoms, 9×9×9 k-mesh, 3 steps): 1.7 to 2.9 min each on 16 vCPUs (AMD EPYC).", "r²SCAN single point for the elastic constants, 6 runs (2 atoms): from 8 s (9×9×9 k-mesh) to 52 s (19×19×19 k-mesh) on 4 vCPUs, summing to 2.3 min.", "B3LYP single point for the elastic constants, 2 runs (2 atoms, 10×10×10 k-mesh): 53 to 57 s each on 16 vCPUs (AMD EPYC).", "Together these used 2.4 vCPU-hours."]}}